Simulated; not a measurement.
{"formula": "Hf4CuGe", "space_group": "I422", "property": "plasma frequency and Fermi velocity", "method": {"name": "r²SCAN", "program": "The DFT code and BoltzTraP2 26.3.1", "known_error": "In our tests on 28 metals, its plasma frequencies missed the measured ones by 13% in the median and were mostly too high, most of all in the magnets Fe and FeSn, at 1.7 and 2.6 times the measured."}, "notes": ["BoltzTraP2 interpolated the bands from 196 irreducible k-points. The sums over the Fermi surface are at 300 K, without spin–orbit coupling. The plasma frequency is Drude's, unscreened. All electrons are taken to have one mean free path λ, which isn't calculated. Correlations that make electrons heavier are left out.", "These are the figures of the magnetic order that is given, and can change much with that order."], "caution": "The crystal's structure or ground state is in some doubt; see the notes after the results.", "values": {"plasma_frequency_eV": 3.22, "rms_fermi_velocity_1e5_m_per_s": 2.63, "resistivity_times_mean_free_path_1e-16_ohm_m2": 14.1, "lowest_plasma_frequency_eV": 2.68, "highest_plasma_frequency_eV": 4.09, "resistivity_times_mean_free_path_along_best_axis_1e-16_ohm_m2": 10.0, "resistivity_times_mean_free_path_along_worst_axis_1e-16_ohm_m2": 17.6, "spin_polarisation_of_current_percent": 4}, "structure": {"cell": {"a": 6.545, "c": 5.294}, "sites": [["Hf", "8j", 0.1567, 0.6567, 0.25], ["Cu", "2a", 0, 0, 0], ["Ge", "2b", 0, 0, 0.5]], "relaxed_in": "r²SCAN", "starting_structure": "a calculated one from the Alexandria database"}, "ground_state": {"method": "r²SCAN", "program": "dft", "energy_above_hull_meV_per_atom": 46, "magnetic_order": "ferromagnetic", "kind_of_order_is_decided_in_this_method": false}, "notes_on_the_results": {"notes": ["The plasma frequency is 2.68 eV in the ab plane and 4.09 along c, with a root mean square of 3.22.", "The resistivity times λ is 17.6 × 10⁻¹⁶ Ω m² in the ab plane and 10.0 along c, with a harmonic mean of 14.1.", "The mean plasma frequency is 2.33 eV for the majority spin and 2.22 eV for the minority spin, which add in squares. In these sums the two spins have 0.49 and 0.59 states per eV and atom, with root-mean-square velocities of 2.81 and 2.47 × 10⁵ m/s. With one relaxation time, the current's spin polarisation is 4%, in favour of the majority spin.", "The remaining notes are on the crystal's structure and ground state.", "The magnetic order is undecided, since the lowest states are too close to rank with confidence. DFT often gives a metal weak moments that the real one lacks, so this one's may not be real."]}, "run_times": {"this_property": ["r²SCAN single point with band energies (6 atoms, 768 k-points, bands at 75 k-points, spin-polarised): 75 s on 4 vCPUs (AMD EPYC).", "r²SCAN single point with band energies, 2 runs (6 atoms, 768 k-points, spin-polarised): 27 s (bands at 196 k-points) and 37 s (bands at 320 k-points) on 16 vCPUs (AMD EPYC).", "BoltzTraP2, band interpolation and Boltzmann transport, 2 runs (6 atoms, 11 bands): 6 s (75 irreducible k-points) and 6 s (196 irreducible k-points) on 4 vCPUs (AMD EPYC).", "Together these used 23 vCPU-minutes."]}}